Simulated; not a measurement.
{"formula": "Ca2Mg3Ag4", "space_group": "Cmce", "property": "plasma frequency and Fermi velocity", "method": {"name": "r²SCAN", "program": "The DFT code and BoltzTraP2 26.3.1", "known_error": "In our tests on 28 metals, its plasma frequencies missed the measured ones by 13% in the median and were mostly too high, most of all in the magnets Fe and FeSn, at 1.7 and 2.6 times the measured."}, "notes": ["BoltzTraP2 interpolated the bands from 1575 irreducible k-points. The sums over the Fermi surface are at 300 K, without spin–orbit coupling. The plasma frequency is Drude's, unscreened. All electrons are taken to have one mean free path λ, which isn't calculated. Correlations that make electrons heavier are left out."], "structure": {"cell": {"a": 6.131, "b": 16.994, "c": 7.753}, "sites": [["Ca", "8f", 0, 0.1008, 0.4041], ["Mg", "4a", 0, 0, 0], ["Mg", "8e", 0.25, 0.2642, 0.25], ["Ag", "8e", 0.25, 0.4303, 0.25], ["Ag", "8f", 0, 0.1674, 0.0163]], "relaxed_in": "r²SCAN", "starting_structure": "a calculated one from the Alexandria database"}, "values": {"plasma_frequency_eV": 4.74, "rms_fermi_velocity_1e5_m_per_s": 6.57, "resistivity_times_mean_free_path_1e-16_ohm_m2": 15.5, "lowest_plasma_frequency_eV": 4.34, "highest_plasma_frequency_eV": 5.08, "resistivity_times_mean_free_path_along_best_axis_1e-16_ohm_m2": 14.2, "resistivity_times_mean_free_path_along_worst_axis_1e-16_ohm_m2": 17.6}, "ground_state": {"method": "r²SCAN", "program": "dft", "energy_above_hull_meV_per_atom": 38, "magnetic_order": "none"}, "notes_on_the_results": {"notes": ["The plasma frequency is 5.08 eV along c, 4.75 along b and 4.34 along a, with a root mean square of 4.74. On their own k-mesh, these sums have 0.45 states per eV and atom at the Fermi level.", "The resistivity times λ is 14.2 × 10⁻¹⁶ Ω m² along c, 15.2 along b and 17.6 along a, with a harmonic mean of 15.5."]}, "run_times": {"this_property": ["r²SCAN single point with band energies, 10 runs (18 atoms, 120 k-points): from 11 s (bands at 42 k-points) to 82 s (bands at 320 k-points) on 16 vCPUs, summing to 7.2 min.", "BoltzTraP2, band interpolation and Boltzmann transport, 5 runs (18 atoms, 8 bands): from 4 s (42 irreducible k-points) to 19 s (1,575 irreducible k-points) on 4 vCPUs (AMD EPYC), summing to 43 s.", "Together these used 2.0 vCPU-hours."]}}